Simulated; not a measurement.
{"formula": "Mn3IrN", "space_group": "Pm-3m", "property": "magnetocrystalline anisotropy and orbital moments", "method": {"name": "r²SCAN with spin–orbit coupling, in the projected form, by second variation, summed by tetrahedra, without the spins' canting", "program": "dft", "known_error": "On 20 ferromagnetic metals in our tests, given their measured structures and orders, it had the measured easy direction for 16 and the anisotropy constant within a factor of two for 10, but another order can reverse its sign. r²SCAN has no unique form for spins that can tilt. On 60 random magnets with small cells, in the DFT code but with smearing, older PAW data and coarser k-meshes, the spin–orbit part in its multicollinear form, which we trust less, differed from the projected form's by a median of 21%, and had the other sign for 6."}, "notes": ["With so heavy an element, second variation can be a third off a self-consistent result.", "The anisotropy is for 0 K, and includes the dipolar energy. We haven't tested the orbital moments against measurements.", "The remaining notes are on the crystal's structure and ground state.", "r²SCAN can give a metal moments that are too large, or that the real one lacks, and can choose the wrong order.", "r²SCAN's large moments on Mn made several metals' volumes over 5% too large in our tests."], "caution": "The crystal's structure or ground state is in some doubt; see the notes after the results.", "structure": {"cell": {"a": 3.93}, "sites": [["Mn", "3c", 0, 0.5, 0.5], ["Ir", "1a", 0, 0, 0], ["N", "1b", 0.5, 0.5, 0.5]], "relaxed_in": "r²SCAN", "starting_structure": "a measured one from the Crystallography Open Database"}, "values": {"anisotropy_constant_MJ_per_m3": 10.4, "anisotropy_energy_meV_per_magnetic_atom": 1.3, "easy_axis": "c", "direction_is_clear_of_the_k_point_error": true, "orbital_moments_μB": {"spins along c": {"Mn": 0.036, "Ir": -0.003, "N": -0.004}, "spins along a": {"Mn": 0.035, "Ir": 0.026, "N": -0.001}}}, "ground_state": {"method": "r²SCAN", "program": "dft", "energy_above_hull_meV_per_atom": 2, "magnetic_order": "antiferromagnetic"}, "notes_on_the_results": {"notes": ["In the calculated order, spins are opposed in 1/3 of the Mn–Mn pairs at 2.78 Å and in 1/3 at 3.93 Å. The real crystal's pattern can be another.", "Spin–orbit coupling is added to the collinear state by second variation. In r²SCAN the spin moments within atomic spheres are Mn ±3.19 and ±2.92; Ir ±0.10; N ±0.09 μB.", "The easy axis is c. Spins at right angles to it, along a, cost 1.31 meV per magnetic atom more, so K = 10.38 MJ/m³, to within about 0.18 from the k-points and how they are summed. The order has less symmetry than the crystal, and this is for the domain whose spins are reversed by the shortest step along c and kept by that along a.", "In meV per magnetic atom, the energy along a less that along c is made of +1.42 from spin–orbit coupling in second variation with smearing, +0.04 from removing the smearing and −0.15 from the dipolar fields between the atoms (without a sample's shape). Half the change in each element's spin–orbit energy is Mn +0.06, Ir +1.20, N +0.00. That splits what two elements cause together equally between them, and would add up to the first part if second order were exact.", "Orbital moments are means over a site's atoms, projected on orthogonalised (Löwdin) atomic orbitals, in second variation, and positive where parallel to the atom's spin.", "The dipolar part is summed over the spin density of the run without spin–orbit coupling. It leaves out each atom's field on itself, taking an atom to be all the points that lie nearest to it.", "In its projected form, r²SCAN sees the spin density only along the direction that is being tested, so a tilt of the spins away from that direction has no exchange field. Symmetry lets the spins cant when they lie along some of these directions. The projected form leaves out the energy of that canting, which can exceed the whole anisotropy, and reverse its sign.", "The finest k-mesh has 3,456 points. The directions' energies are summed on it by tetrahedra, which have no smearing but converge more slowly with the k-mesh. The density, the spin and orbital moments and the elements' shares have a Gaussian smearing of 0.1 eV. The PAW data and the cutoff, of 627 eV, are the defaults of the DFT code.", "The remaining notes are on the crystal's structure and ground state.", "In its magnetic order, a distortion strains the crystal by up to 1.2% and shifts atoms by up to 0.05 Å, which is averaged out in the structure that is given."]}, "run_times": {"this_property": ["r²SCAN single point (10 atoms, 432 k-points, spin-polarised): 37 s on 4 vCPUs (Intel Xeon).", "NumPy and SciPy, dipolar sum over the spin density: 5 s on 4 vCPUs (Intel Xeon).", "r²SCAN single point with force-theorem magnetic anisotropy, continued from the converged state (10 atoms, 432 k-points, 3,456-point k-mesh for the non-self-consistent bands, spin-polarised): 6.9 min on 4 vCPUs (Intel Xeon).", "Together these used 31 vCPU-minutes."]}}